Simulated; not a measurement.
{"step": "the O vacancy + H₂ → 2 H on its cations", "site": "a vacancy of O", "place": "0.4 Å into the amorphous Al₂O₃ from interface 1, the upper cation-terminated (001) face of InAs under Al₂O₃", "stack": "Al₂O₃ on In-terminated InAs(001)", "series": ["the reactions of one O vacancy (at O90, a vacancy of O) in a stack of Al₂O₃ on In-terminated InAs(001), by the reagent"], "model": "The clean cell has 256 atoms and is 12.2 × 12.2 Å in the plane. It repeats 16 Å of InAs and 13 Å of amorphous Al₂O₃, with no vacuum. The cell is a periodic stack of 16 Å of InAs(001), at its own r²SCAN lattice in the plane, and 13 Å of amorphous Al₂O₃, of about 3.2 g/cm³. The channel's two faces have 34 In–O and 2 In–H bonds. The film has just enough oxygen to close every shell. The learned potentials NEP89 and PET-MAD melted the film and cooled it over about 140 ps, with restraints that kept the faces' chosen bonds, the layers and a small dipole, and kept it from crystallising. It was chosen from several such quenches for a clean gap and a weak field in the channel, in r²SCAN. r²SCAN made and undid 24 defects in it, to let it settle, and relaxed its atoms and its period. A real interface has many local structures, and this is only one model.", "method": "Plane-wave PAW DFT in our DFT code, with waves that fade out about a cutoff of 510 eV and end at 561, the one k-point (¼, ¼, ¼) and 0.01 eV of Gaussian smearing. A model of springs sketched routes for this step, with its possible partners and the sides from which they meet. A learned potential followed those, and proposed 4 routes. The meta-GGA r²SCAN took a single point at each one's top, and relaxed the ends of each, with all atoms free in a fixed lattice. It ran a climbing-image nudged elastic band of five inner images on 2 of them, and the one with about the lowest top is given, with a preference for the named bonds and for low ends. The screened hybrid HSE06 then relaxed that route's ends and band again. The values in the double range-separated hybrid HISS are single points on HSE06's structures. The values in r²SCAN+rVV10 and the GGA RPBE are single points on r²SCAN's structures. The periodic images of each stage's fitted dipole are removed by this study's own model of layered dielectrics. Every functional's start, top and end were solved with a search for lower electronic states. This is one step at one site of one model, and another mechanism can be lower. The energies have no vibrations, tunnelling or temperature.", "known_errors": "Against 10 measured activation energies of H₂'s reaction with dangling bonds and of the H's loss, with zero-point terms, HSE06 was 0.35 eV off on average (16% of their size). That missed our marks, but beat predicting no change between like cases. The others' mean misses were: HISS 0.36 eV (17%), r²SCAN 0.39 eV (18%). At the Si and Ge of a channel, its barriers counted from H₂ in the gas were on average 0.33 eV too low (21%), and its energies to free an H atom 0.48 eV too high (18%). Some of the measured barriers count from H₂ dissolved in the oxide, which could move that first error by 0.1 eV (6%) either way. Those are all in Si, SiGe, SiC or SiO₂, and no other material's, passivant's or step's energy was checked. In 162 cases drawn at random, a wider search from another seed found a top over 0.1 eV lower in r²SCAN for 11, by up to 1.05 eV (65% of its barrier). In 124 cases, VASP's r²SCAN barrier on the same structures differed by 0.01 eV on average (0.9%). A site alone was relaxed once from the clean stack's structure, with no search for lower forms. ", "notes": ["In HSE06 and r²SCAN the start's H₂ is stretched, so it is bound to the site and not free.", "In HSE06 and r²SCAN the program warned that an end may lie above its minimum, which would make the barrier from it too low.", "In HSE06 and r²SCAN an atom over 5 Å away moves by over 0.4 Å between the ends, so the energies may include a change in the stack itself.", "In r²SCAN the path dips at least 0.06 eV under its start on that side of the top, so the barrier from that dip is higher.", "In r²SCAN another route's start, with the reactants placed otherwise, lies 0.15 eV under this one's, so the barrier from there is that much higher."], "conventions": "The reaction energy is the end's less the start's. Each is this route's own local minimum, with the reactants or the products side by side, and their lowest form can lie well under it. Atoms keep their numbers in the clean stack, but for added ones and the site's own H, which follow those, and z runs across the layers. Each near atom is given in one periodic image, so a bond may cross the cell's edge. An IAO charge is an atom's charge in our DFT code's intrinsic atomic orbitals.", "bonds_in_HSE06": {"broken": ["In84–O96", "Al192–H258", "H257–H258"], "formed": ["In81–O96", "In82–H258", "In87–O228", "Al192–H257"]}, "barrier_eV": {"HSE06": 0.15, "HISS": 0.19}, "reverse_barrier_eV": {"HSE06": 0.98, "HISS": 1.14}, "reaction_energy_eV": {"HSE06": -0.82, "HISS": -0.95}, "agreement_of_the_functionals": {"spread_of_the_barrier": "0.16 eV, or 107% of HSE06's barrier", "all_give_the_reaction_energy_one_sign": true}, "paths": {"HSE06": {"distance_along_it_angstrom": [0.0, 1.23, 2.17, 3.32, 4.09, 4.76, 5.56], "uncorrected_energy_eV": [0.0, 0.0, -0.03, 0.15, -0.29, -0.67, -0.83], "lengths_angstrom": {"In81–O96": [3.16, 2.78, 2.49, 2.48, 2.44, 2.43, 2.45], "In82–H258": [2.71, 2.69, 2.53, 1.99, 1.73, 1.74, 1.75], "In84–O96": [2.47, 3.15, 3.43, 3.39, 3.38, 3.38, 3.39], "In87–O228": [3.32, 2.76, 2.36, 2.34, 2.32, 2.31, 2.31], "In87–H257": [3.66, 3.5, 3.37, 3.33, 3.39, 3.48, 3.89], "Al192–H257": [2.05, 2.07, 2.02, 1.73, 1.57, 1.58, 1.62], "Al192–H258": [1.88, 1.92, 2.02, 2.5, 3.1, 3.66, 3.88], "H257–H258": [0.8, 0.79, 0.78, 0.9, 1.58, 2.09, 2.47]}}}, "rates": {"about": "Estimates as (kT/h) exp(−barrier/kT), with any zero-point term above, and with no entropy or tunnelling. They are for atoms that already lie as at that end, so the supply of a reactant isn't in them. A barrier under 0.15 eV has none, nor has a path with no top between its ends, or an end that is held or that lies over a dip. The isotope ratio is from the harmonic partition functions of the modes above. An error of 0.1 eV is a factor of 18 at 125 °C, and of 6 at 400 °C.", "reverse at 125 °C": {"log10_per_second": {"HSE06": 0.5, "HISS": -1.5}, "spread_in_decades": 4.8, "rate_over_that_with_D_for_every_moving_H": 0.9}, "reverse at 400 °C": {"log10_per_second": {"HSE06": 5.8, "HISS": 4.6}, "spread_in_decades": 2.8, "rate_over_that_with_D_for_every_moving_H": 0.9}}, "electrons_in_HSE06": {"gap of InAs, eV": 0.25, "start": {"iao_charges": {"H257": 0.14, "H258": -0.04, "Al192": 1.28, "In82": 0.18, "In87": 0.6}, "localised orbitals over the valence edge of InAs": [{"eV": 0.28, "spin": "both", "filling": 1.0, "largest_shares": {"In82": 0.31, "As74": 0.1, "As73": 0.1, "H258": 0.07}}]}, "top": {"iao_charges": {"H257": -0.12, "H258": 0.05, "Al192": 1.24, "In82": 0.27, "In87": 0.73}, "localised orbitals over the valence edge of InAs": [{"eV": 0.26, "spin": "both", "filling": 1.0, "largest_shares": {"In82": 0.21, "H258": 0.15, "H257": 0.11, "As74": 0.09}}]}, "end": {"iao_charges": {"H257": -0.27, "H258": -0.16, "Al192": 1.17, "In82": 0.58, "In87": 0.76}}}, "ends_in_HSE06": {"start": [{"atom": "H257", "bonds_angstrom": {"H258": 0.798}}, {"atom": "H258", "bonds_angstrom": {"H257": 0.798, "Al192": 1.883}, "bond_angles_degrees": [90.6]}, {"atom": "Al192", "bonds_angstrom": {"O167": 1.789, "O95": 1.809, "O212": 1.865, "O216": 1.873, "H258": 1.883}}, {"atom": "In82", "bonds_angstrom": {"O94": 2.274, "As74": 2.776, "As73": 2.79}, "bond_angles_degrees": [93.6, 94.2, 108.0]}, {"atom": "In87", "bonds_angstrom": {"H100": 1.833, "O99": 2.158, "As76": 2.619, "As77": 2.628}, "bond_angles_degrees": [80.7, 91.7, 97.6, 110.3, 117.1, 144.8]}], "end": [{"atom": "H257", "bonds_angstrom": {"Al192": 1.618}}, {"atom": "H258", "bonds_angstrom": {"In82": 1.749}}, {"atom": "Al192", "bonds_angstrom": {"H257": 1.618, "O95": 1.823, "O167": 1.824, "O216": 1.922, "O212": 2.001}}, {"atom": "In82", "bonds_angstrom": {"H258": 1.749, "O94": 2.116, "As73": 2.622, "As74": 2.775}, "bond_angles_degrees": [90.5, 101.1, 103.5, 112.3, 114.1, 133.7]}, {"atom": "In87", "bonds_angstrom": {"H100": 1.868, "O99": 2.15, "O228": 2.31, "As77": 2.64, "As76": 2.812}}]}, "near_atoms_in_HSE06_angstrom": {"start": {"H258": [0.29, 0.68, 0.7], "H257": [0.57, 0.68, 1.45], "In82": [-0.42, -1.38, -0.91], "Al192": [-1.25, 1.62, 1.25], "O94": [-1.79, -2.11, 0.76], "O216": [-1.59, 0.18, 2.4], "Al205": [-1.29, -1.6, 2.36], "O223": [1.37, 0.36, 2.87], "O167": [-0.33, 2.96, 0.5], "In87": [2.41, 1.63, -1.56], "As76": [0.3, 2.65, -2.74], "As73": [-2.55, -0.58, -2.54], "O95": [-2.79, 2.01, 0.39], "O244": [2.53, -1.98, 2.09], "O99": [2.43, 2.93, 0.16], "Al231": [1.63, -1.26, 3.44], "O228": [3.98, 0.54, 1.15], "Al185": [1.08, 3.99, 0.53], "In83": [-4.03, 0.94, -1.06], "O212": [-1.82, 2.72, 2.64], "Al128": [2.16, 1.76, 3.39], "In84": [-1.17, 4.3, -1.12], "As74": [0.23, -3.57, -2.5], "As77": [3.47, -0.52, -2.64], "Al169": [-2.33, 0.89, 3.89], "O133": [1.03, 3.08, 3.69], "Al113": [-3.06, 3.39, 1.48], "H100": [3.9, 2.63, -1.96], "Al204": [-0.69, 3.2, 3.93], "Al200": [3.78, 3.39, 1.14], "Al247": [5.61, 1.17, 1.07], "O96": [-2.52, 4.9, 0.85], "In81": [-4.26, -5.41, -0.96]}, "top, those over 0.1 Å from the start": {"H258": [0.0, 0.0, 0.0], "H257": [-0.1, 0.73, 0.52], "In82": [-0.43, -1.67, -0.99], "Al192": [-1.34, 1.71, 1.23], "O94": [-1.79, -2.0, 0.76], "O216": [-1.67, 0.28, 2.43], "Al205": [-1.31, -1.48, 2.37], "O223": [1.39, 0.4, 2.77], "O167": [-0.42, 3.09, 0.48], "In87": [2.77, 1.28, -1.06], "As76": [0.7, 2.23, -2.69], "O95": [-2.88, 2.11, 0.36], "O228": [3.91, 0.54, 0.84], "O212": [-1.91, 2.85, 2.6], "Al128": [2.06, 1.8, 3.39], "In84": [-0.79, 4.01, -1.54], "As74": [0.34, -3.7, -2.56], "As77": [3.6, -0.67, -2.64], "Al169": [-2.44, 0.95, 3.91], "O133": [0.95, 3.15, 3.68], "Al113": [-3.16, 3.51, 1.44], "H100": [4.1, 2.41, -1.65], "Al204": [-0.77, 3.27, 3.89], "Al200": [3.7, 3.56, 1.21], "Al247": [5.53, 1.25, 0.99], "O96": [-2.85, 5.11, 0.91], "In81": [-3.98, -5.71, -0.79]}, "end, those over 0.1 Å from the start": {"H258": [0.96, -0.97, -0.62], "H257": [-0.92, 0.5, -0.01], "In82": [-0.68, -1.46, -0.98], "Al192": [-1.41, 1.6, 1.07], "O216": [-1.68, 0.27, 2.43], "Al205": [-1.29, -1.47, 2.39], "O223": [1.38, 0.38, 2.75], "O167": [-0.41, 3.01, 0.48], "In87": [2.76, 1.24, -1.03], "As76": [0.72, 2.23, -2.69], "O95": [-2.97, 2.18, 0.33], "O228": [3.89, 0.52, 0.85], "In83": [-4.06, 1.04, -1.08], "O212": [-1.94, 2.8, 2.58], "Al128": [2.05, 1.79, 3.38], "In84": [-0.8, 3.97, -1.52], "As77": [3.61, -0.66, -2.65], "Al169": [-2.44, 0.98, 3.88], "Al113": [-3.16, 3.52, 1.46], "H100": [4.09, 2.41, -1.63], "Al204": [-0.78, 3.25, 3.84], "Al200": [3.69, 3.55, 1.21], "Al247": [5.52, 1.24, 0.99], "O96": [-2.85, 5.12, 0.93], "In81": [-3.97, -5.74, -0.77]}}, "run_times": ["r²SCAN relaxation in our DFT code (256 atoms): 126 s on 16 vCPUs (AMD EPYC).", "r²SCAN single point with a search for lower states in our DFT code, 5 runs (255 to 257 atoms): 126 to 254 s each on 32 vCPUs (AMD EPYC, AMD EPYC 9755, Intel Xeon).", "sketches of the reaction's routes from a model of springs: 5 s on 2 vCPUs (AMD EPYC).", "searches for saddles and their ends with a learned potential, and not DFT (257 atoms): 88 s on one shared H100.", "r²SCAN single point in our DFT code, 4 runs (257 atoms): 72 to 224 s each on 16 vCPUs (AMD EPYC, Intel Xeon).", "r²SCAN relaxation of a reaction's end in our DFT code, 9 runs (255 to 257 atoms): 158 to 492 s each on 16 vCPUs (AMD EPYC, AMD EPYC 9755, Intel Xeon).", "r²SCAN elastic band in our DFT code, 2 runs (257 atoms): 1,871 to 2,032 s each on 32 vCPUs (Intel Xeon).", "HSE06 relaxation in our DFT code (256 atoms): 28 s on one H100.", "HSE06 single point with a search for lower states in our DFT code (256 atoms): 52 s on one H200.", "HSE06 relaxation of a reaction's end in our DFT code, 3 runs (255 to 257 atoms): 349 to 1,705 s each on 32 vCPUs (AMD EPYC 9755, Intel Xeon).", "HSE06 elastic band in our DFT code (257 atoms): 149 s on one H100.", "HSE06 single point with a search for lower states in our DFT code, 4 runs (255 to 257 atoms): 943 to 1,966 s each on 32 vCPUs (AMD EPYC, Intel Xeon).", "HISS single point with a search for lower states in our DFT code, 4 runs (255 to 257 atoms): 844 to 1,318 s each on 32 vCPUs (AMD EPYC, Intel Xeon).", "HISS single point with a search for lower states in our DFT code (256 atoms): 79 s on one H200.", "RPBE single point with a search for lower states in our DFT code, 4 runs (255 to 257 atoms): 88 to 198 s each on 32 vCPUs (AMD EPYC, Intel Xeon).", "RPBE single point with a search for lower states in our DFT code (256 atoms): 12 s on one H100.", "r²SCAN+rVV10 single point with a search for lower states in our DFT code, 4 runs (255 to 257 atoms): 113 to 286 s each on 32 vCPUs (AMD EPYC, Intel Xeon).", "r²SCAN+rVV10 single point with a search for lower states in our DFT code (256 atoms): 14 s on one H100.", "r²SCAN displacements of hydrogen in our DFT code, 3 runs (257 atoms): 563 to 702 s each on 16 vCPUs (AMD EPYC, Intel Xeon)."]}